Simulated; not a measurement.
{"formula": "BaPb2O2S", "space_group": "P2_1/m", "property": "effective masses", "method": {"name": "r²SCAN+rVV10 without spin–orbit coupling or phonons, as the bare bands' conductivity masses, averaged over each edge's carriers at 300 K", "program": "The DFT code and BoltzTraP2 26.3.1", "known_error": "In our tests against HSE06 with spin–orbit coupling, r²SCAN's mean masses were 8% off for the electrons of 12 semiconductors and 13% off for the holes of nine, which were mostly too light."}, "notes": ["A carrier's mass is the harmonic mean over directions.", "The distance to the next band is the least at one k-point, among the states within 0.1 eV of the edge.", "Spin–orbit coupling on its heavy atoms can change the masses markedly.", "Coordinates of k are in the reciprocal axes of the conventional cell.", "The remaining notes are on the crystal's structure and ground state.", "The gap in r²SCAN+rVV10 is typically 20 to 30% too narrow, by our tests.", "With spin–orbit coupling a gap in r²SCAN+rVV10 is usually too narrow, so it needn't be nearer the real one than the gap without."], "values": {"electron_mass_mₑ": 0.61, "electron_masses_by_direction_mₑ": {"at 12° from [10−1]": 0.43, "along b": 0.47, "at 12° from [101]": 2.3}, "electron_density_of_states_mass_mₑ": 1.8, "effective_density_of_conduction_states_at_300_K_per_cm3": 5.8e+19, "conduction_bottom_at": "near k = (0.12, 0.22, −0.43)", "distance_to_the_next_conduction_band_eV": 0.16, "hole_mass_mₑ": 1.1, "hole_masses_by_direction_mₑ": {"at 3° from a": 0.59, "at 3° from the normal to the ab plane": 1.4, "along b": 2.7}, "hole_density_of_states_mass_mₑ": 1.9, "effective_density_of_valence_states_at_300_K_per_cm3": 6.7e+19, "valence_top_at": "near k = (0.29, 0, 0.39)", "distance_to_the_next_valence_band_eV": 0.26}, "structure": {"cell": {"a": 7.049, "b": 6.052, "c": 7.14, "beta": 109.91}, "sites": [["Ba", "2e", 0.1948, 0.25, 0.4577], ["Pb", "2e", 0.0795, 0.25, 0.9269], ["Pb", "2e", 0.633, 0.25, 0.123], ["O", "4f", 0.1348, 0.5044, 0.733], ["S", "2e", 0.6748, 0.25, 0.7452]], "relaxed_in": "r²SCAN+rVV10", "starting_structure": "a calculated one from the Alexandria database"}, "ground_state": {"method": "r²SCAN+rVV10", "program": "dft", "energy_above_hull_meV_per_atom": 0, "magnetic_order": "none"}, "run_times": {"this_property": ["r²SCAN+rVV10 single point with band energies, 6 runs (12 atoms, 36 k-points): from 10 s (bands at 253 k-points) to 16 s (bands at 320 k-points) on 16 vCPUs (Intel Xeon), summing to 78 s.", "r²SCAN+rVV10 single point with band energies (12 atoms, 36 k-points, bands at 2 k-points): 15 s on 4 vCPUs (Intel Xeon).", "BoltzTraP2, band interpolation and Boltzmann transport (12 atoms, 7 bands, 657 irreducible k-points): 35 s on 4 vCPUs (AMD EPYC).", "Together these used 24 vCPU-minutes."]}}